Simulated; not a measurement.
{"step": "SiH2CH3* → SiHCH3* + H*", "face": "CoSi₂(111)", "about": "Part of a network of reactions for the thermal atomic layer deposition of CoSi2 on itself. The slab was cut from the crystal at rev-vdW-DF2's lattice (a = 5.349 Å), and is 10.7 Å thick, with its lowest 50% of atoms held and Si outermost. In rev-vdW-DF2 it had the lowest surface energy of 18 endings of 9 low-index faces that aren't polar, each in its smallest cell, at chemical potentials midway between those of the film's equilibria with its two neighbouring solids. In rev-vdW-DF2's tests of this slab with Cl, CO and an adatom, a finer k-mesh than the energies' moved an energy of adsorption by up to 0.02 eV (1.6%), a wider cell (where the site was the same) by 0.01 eV (1.2%), and more held layers by 0.09 eV (7.5%), where the percentages are of those energies' mean size.", "method": "Plane-wave PAW DFT in our DFT code. rev-vdW-DF2 made the structures and vibrations, from starts that learned potentials proposed, and r²SCAN+rVV10, optB88-vdW and RPBE are single points on those structures. optB88-vdW is close kin to rev-vdW-DF2, so their agreement shows little, and RPBE has no dispersion, so it binds large fragments too weakly. A star marks what is adsorbed. Each fragment is alone in its cell on a clean face, where a film that grows is crowded and rough. Energies are electronic, with no zero-point energy unless they say so. The slab is Co36Si72, with its lowest 54 atoms held, in a cell of 1.12 nm² by 27.5 Å, with a dipole correction. Its k-mesh is 2×2 shifted for structures and 3×3 shifted for energies, which are extrapolated from a Gaussian smearing of 0.2 eV. Each energy had a search for lower electronic states. rev-vdW-DF2's also tested for a magnet, and the other methods have spin only where it found one. Wavenumbers are with the slab held still, so by the reduced mass the stretch of a bond to one of its atoms is too low, by up to about half where that atom is much the lighter. Reactants and products are each at their lowest found, and apart, from runs that aren't among those timed here. Atoms count as bonded within 1.22 times the sum of their covalent radii plus 0.1 Å, and hollows of different stacking aren't told apart.", "search": "The learned potential PET-MAD began 18 scans and 40 guesses with the bonds half made, and refined the lowest, which it also tried at 24 other places. Another learned potential climbed from 32 copies of the lowest tops. DFT tried 2 of the lowest paths, and a lower one may exist. Moves between sites and conformers are taken to be faster than the step. One calculator jumped between all these structures, which is the likely cause of any warning on its trajectory's energy.", "known_errors": ["Against 15 barriers of small molecules on Ru, Rh, Ir and NiAl, derived from measurements (three are those of functionals that match molecular beams, one of them RPBE), the mean absolute error was 0.41 eV (46% of the mean size) in rev-vdW-DF2, 0.50 (55%) in r²SCAN+rVV10, 0.35 (39%) in optB88-vdW and 0.16 (18%) in RPBE. On average rev-vdW-DF2 put the 7 from the gas 0.56 eV (77%) too low, the 5 splittings on the surface 0.29 eV (31%) too low and the 3 recombinations 0.28 eV (22%) too high. In rev-vdW-DF2, 29 differences between them of over 0.2 eV (0.87 on average) were 58% off, and 86% had the right sign. So rev-vdW-DF2 missed our pass mark (0.2 eV and 25%, with differences under 50% off and 85% right in sign). RPBE met it. Trends between faces are barely tested. No measured case had a halogen, a precursor or a large ligand, or was on Mo or a silicide.", "A random 162 steps were searched again on PET-MAD alone, about three times as hard and from another seed. In rev-vdW-DF2 its top was over 0.1 eV lower (about 14% of a typical barrier) in 24, and that much higher in 11. Only 10 of the lower ones were converged saddles that lead to the products, and those were at most 0.5 eV lower.", "As a test of the program alone, VASP made r²SCAN+rVV10 single points on the same structures for 1099 steps of smaller fragments without spin. Its barriers differed from our DFT code's by a mean 0.004 eV (0.6% of their mean size), and by at most 0.03."], "outcome": "The top is a saddle that was converged on DFT's forces, with a negative curvature along its mode. DFT relaxations from its two sides gave the structures before and after it. Those could stop at 0.05 eV/Å, so either may be a shelf and no true minimum.", "top_above_the_reactants_eV": {"rev-vdW-DF2": 0.13, "r²SCAN+rVV10": -0.01, "optB88-vdW": 0.19, "RPBE": 0.14, "range": "0.20 eV, 170% of their mean size (0.20 eV without RPBE)"}, "reaction_energy_eV": {"rev-vdW-DF2": -0.38, "r²SCAN+rVV10": -0.6, "optB88-vdW": -0.29, "RPBE": -0.39, "range": "0.31 eV, 75% of their mean size (0.31 eV without RPBE)", "signs": "agree"}, "rates": {"about": "By transition-state theory, at kT/h over the highest in free energy of the top and the two sides, with no tunnelling, diffusion or count of equivalent paths. Where two fragments meet, a constant is per site, and is to be multiplied by both coverages. The adsorbate's atoms vibrate harmonically on a rigid slab, with imaginary modes and those under 50 cm⁻¹ raised to that, which understates the entropy of what is loosely bound.", "°C": [200, 300, 400], "forward": {"rev-vdW-DF2_zero_point_change_to_the_top_eV": -0.05, "rev-vdW-DF2_prefactor_over_the_top_at_300_°C_per_s": "1.5e+12", "log10_rate_constant_per_s": {"rev-vdW-DF2": [11.3, 11.4, 11.6], "r²SCAN+rVV10": [12.7, 12.7, 12.6], "optB88-vdW": [10.6, 10.9, 11.1], "RPBE": [11.2, 11.4, 11.5], "range": [2.1, 1.8, 1.5], "range_without_RPBE": [2.1, 1.8, 1.5]}}, "backward": {"rev-vdW-DF2_zero_point_change_to_the_top_eV": -0.01, "rev-vdW-DF2_prefactor_over_the_top_at_300_°C_per_s": "3.8e+12", "log10_rate_constant_per_s": {"rev-vdW-DF2": [7.2, 8.2, 8.8], "r²SCAN+rVV10": [6.4, 7.5, 8.3], "optB88-vdW": [7.5, 8.4, 9.1], "RPBE": [7.0, 8.0, 8.7], "range": [1.1, 0.9, 0.8], "range_without_RPBE": [1.1, 0.9, 0.8]}}}, "in_rev-vdW-DF2": {"apart": {"SiH2CH3*": "Si to 1 Co and 1 Si", "SiHCH3*": "Si to 1 Co and 2 Si", "H*": "H to 1 Co and 1 Si"}, "along_the_path": {"before": {"eV_against_the_top_on_the_structures_mesh": -0.1, "parting_Si5–H6_Å": 1.69, "bonded": "Si to 1 Co and 2 Si; H to 1 Si"}, "top": {"eV_against_the_top_on_the_structures_mesh": 0.0, "parting_Si5–H6_Å": 2.15, "bonded": "Si to 1 Co and 2 Si; H to 1 Si"}, "after": {"eV_against_the_top_on_the_structures_mesh": -0.06, "parting_Si5–H6_Å": 2.86, "bonded": "Si to 1 Co and 2 Si; H to 1 Si"}}, "at_the_top": {"bonds_to_the_slab_Å": {"Si5–Co(s)": [2.23], "Si5–Si(s)": [2.54, 2.58], "H6–Si(s)": [1.56]}, "own_bonds_Å": {"C1–H2": 1.1, "C1–H3": 1.1, "C1–H4": 1.1, "C1–Si5": 1.88, "Si5–H7": 1.5}, "bader_charge_e": -0.25, "bader_charges_e": {"C1": -0.74, "H2": 0.03, "H3": 0.04, "H4": 0.03, "Si5": 1.63, "H6": -0.6, "H7": -0.64}, "work_function_eV": {"clean": 5.15, "with_it": 4.63}, "d_band_centre_of_the_bonded_atoms_when_clean_eV": -1.26, "largest_move_of_a_slab_atom_Å": 0.14, "wavenumbers_cm-1": "184i 90 100 113 179 287 331 492 658 683 697 735 846 1228 1394 1397 1763 2100 2940 3009 3032", "structure_Å": "C1 0.00 0.00 3.06; H2 0.82 0.72 2.92; H3 -0.94 0.57 3.10; H4 0.13 -0.53 4.01; Si5 -0.04 -1.20 1.61; H6 -2.16 -1.59 1.63; H7 -0.04 -2.61 2.10; Co(s) -0.09 -0.60 -0.55; Si(s) -2.06 -1.69 0.08; Si(s) 1.90 -1.69 0.04"}}, "run_times": ["a search for a fragment's poses with the learned potential PET-MAD (115 atoms): 251 s on 16 vCPUs (AMD EPYC).", "a search for a step's saddles with the learned potential PET-MAD (115 atoms): 1,569 s on 16 vCPUs (AMD EPYC).", "rev-vdW-DF2 search for a saddle and its ends in our DFT code, with the learned potential PET-MAD choosing the steps (115 atoms): 731 s on 16 vCPUs (AMD EPYC).", "rev-vdW-DF2 relaxation of a slab in our DFT code (108 atoms): 32 s on 16 vCPUs (AMD EPYC).", "rev-vdW-DF2 single point on a slab in our DFT code, with a search for lower electronic states, 3 runs (108 to 115 atoms): 19 to 370 s each on 16 vCPUs (AMD EPYC).", "r²SCAN+rVV10 single point on a slab in our DFT code, with a search for lower electronic states, 2 runs (108 to 115 atoms): 115 to 250 s each on 16 vCPUs (AMD EPYC).", "optB88-vdW single point on a slab in our DFT code, with a search for lower electronic states, 2 runs (108 to 115 atoms): 45 to 77 s each on 16 vCPUs (AMD EPYC).", "RPBE single point on a slab in our DFT code, with a search for lower electronic states, 2 runs (108 to 115 atoms): 34 to 77 s each on 16 vCPUs (AMD EPYC).", "searches for saddles and their ends with a learned potential, and not DFT (115 atoms): 12 s on one shared H100.", "rev-vdW-DF2 force constants of an adsorbate by finite differences in our DFT code, 2 runs (115 atoms): 376 to 506 s each on 16 vCPUs (AMD EPYC)."]}